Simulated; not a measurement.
{"formula": "Ag4CuCl8", "space_group": "C2/m", "property": "magnetic ground state among collinear orders", "method": {"name": "r²SCAN+U+rVV10 (U = 3 eV on Cu)", "program": "dft", "known_error": "It can choose the wrong order, or give one to a crystal that really has none, and on three antiferromagnets of divalent Cu in our tests, r²SCAN with a U made the strongest coupling 1.3 to 1.9 times the measured one. Its competing phases and elements may have used any of our builds. Put on one zero, their energies agreed within 0.13 meV per atom in nine of ten, but about one magnetic run in fifty ended in another state."}, "notes": ["The moments are spins alone, and a site's is that within a sphere whose radius is about 0.4 of its atom's shortest bond.", "A label such as Ag3 counts that element's sites, in the structure's order."], "caution": "Some of these results are doubtful; see the notes after them.", "structure": {"cell": {"a": 13.711, "b": 7.205, "c": 7.111, "beta": 123.72}, "sites": [["Ag", "2a", 0, 0, 0], ["Ag", "2b", 0, 0.5, 0], ["Ag", "4e", 0.25, 0.25, 0], ["Cu", "2c", 0, 0, 0.5], ["Cl", "4i", 0.2521, 0, 0.241], ["Cl", "4i", 0.2745, 0, 0.7737], ["Cl", "8j", -0.0077, 0.2285, 0.7145]], "relaxed_in": "r²SCAN+U+rVV10 (U = 3 eV on Cu)", "starting_structure": "a calculated one from the Alexandria database"}, "values": {"magnetic_order": "antiferromagnetic", "kind_of_order_is_decided_in_this_method": false, "net_moment_μB_per_formula_unit": 0.0, "site_moments_μB": {"Ag3": [0.29, -0.29], "Cu": [0.49, -0.49], "Cl1": [0.19, -0.19], "Cl2": [0.17, -0.17], "Cl3": [0.07, -0.07]}, "list_of_orders": [{"order": "parallel spins with other moments on Ag", "energy_meV_per_magnetic_atom": -2.6}, {"order": "spins opposed in none of the Ag1–Cu pairs at 3.55 Å, none of the Ag3–Ag3 pairs at 3.63 Å and all of the Ag3–Cu pairs at 3.75 Å", "energy_meV_per_magnetic_atom": -1.1}, {"order": "parallel spins", "energy_meV_per_magnetic_atom": 0}, {"order": "spins opposed in all of the Ag1–Cu pairs at 3.55 Å, none of the Ag3–Ag3 pairs at 3.63 Å and all of the Ag3–Cu pairs at 3.75 Å", "energy_meV_per_magnetic_atom": 1.3}, {"order": "the ground state's order (spins opposed in none of the Ag3–Ag3 pairs at 3.63 Å and half of the Ag3–Cu pairs at 3.75 Å)", "energy_meV_per_magnetic_atom": 1.4}]}, "ground_state": {"method": "r²SCAN+U+rVV10", "program": "dft", "energy_above_hull_meV_per_atom": 48}, "notes_on_the_results": {"notes": ["By their coarse meshes of k-points, the list's energies can be several meV off.", "The crystal's relaxation moved far from the starting structure.", "The magnetic order is undecided, since the lowest states are too close to rank with confidence. One of them has a net moment of 3.0 μB per formula unit, and the values are for another. Spins are parallel out to 3.60 Å, and opposed in half of the Ag3–Cu pairs at 3.76 Å. The spins form (001) layers 3.0 Å apart, two up and two down.", "This is the lowest state found from 18 collinear starts. The list's distances and energies, per magnetic atom, are from rougher runs with fewer k-points, on the structure relaxed from parallel spins. With the full k-points, and relaxed only where that promised a gain, this state lies 1.2 meV per magnetic atom below parallel spins. The list leaves out further states, from +7.2 up. The atoms that count as magnetic here are half of the Ag and all of the Cu.", "In its magnetic order, a distortion shifts atoms by up to 0.07 Å, which is averaged out in the structure that is given. Before that averaging, Cu has 6 Cl (4 at 2.29, 1 at 3.05 and 1 at 3.22 Å); Ag3 has 6 Cl (4 at 2.47 to 2.58 and 2 at 2.93 to 2.96 Å).", "The electrons with a U may settle in several states, and this is the lowest that a search found in this cell.", "The crystal comes out as a metal with its U, which suits insulators: a U favours moments, and an order of charges or orbitals that would open a gap can be missed."]}}